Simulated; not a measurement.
{"formula": "AgSb2S4", "space_group": "C2/c", "property": "plasma frequency and Fermi velocity", "method": {"name": "r²SCAN", "program": "The DFT code and BoltzTraP2 26.3.1", "known_error": "In our tests on 28 metals, its plasma frequencies missed the measured ones by 13% in the median and were mostly too high, most of all in the magnets Fe and FeSn, at 1.7 and 2.6 times the measured."}, "notes": ["BoltzTraP2 interpolated the bands from 242 irreducible k-points. The sums over the Fermi surface are at 300 K, without spin–orbit coupling. The plasma frequency is Drude's, unscreened. All electrons are taken to have one mean free path λ, which isn't calculated. Correlations that make electrons heavier are left out."], "values": {"plasma_frequency_eV": 1.22, "rms_fermi_velocity_1e5_m_per_s": 1.96, "resistivity_times_mean_free_path_1e-16_ohm_m2": 73.9, "lowest_plasma_frequency_eV": 0.94, "highest_plasma_frequency_eV": 1.44, "resistivity_times_mean_free_path_along_best_axis_1e-16_ohm_m2": 57.0, "resistivity_times_mean_free_path_along_worst_axis_1e-16_ohm_m2": 103}, "structure": {"cell": {"a": 13.497, "b": 7.881, "c": 13.573, "beta": 108.96}, "sites": [["Ag", "8f", 0.1862, 0.2433, 0.3122], ["Sb", "4a", 0, 0, 0], ["Sb", "4b", 0, 0.5, 0], ["Sb", "4c", 0.25, 0.25, 0], ["Sb", "4e", 0, 0.7432, 0.25], ["S", "8f", 0.1161, 0.2635, 0.6172], ["S", "8f", 0.1171, 0.0242, 0.8679], ["S", "8f", 0.1161, 0.2635, 0.1167], ["S", "8f", 0.1255, 0.4925, 0.3928]], "relaxed_in": "r²SCAN", "starting_structure": "a calculated one from the Alexandria database"}, "ground_state": {"method": "r²SCAN", "program": "dft", "energy_above_hull_meV_per_atom": 81, "magnetic_order": "none"}, "notes_on_the_results": {"notes": ["The plasma frequency is 1.44 eV at 5° from a, 1.23 along b and 0.94 at 5° from the normal to the ab plane, with a root mean square of 1.22. On their own k-mesh, these sums have 0.36 states per eV and atom at the Fermi level.", "The resistivity times λ is 57.0 × 10⁻¹⁶ Ω m² at 11° from a, 75.1 along b and 103 at 11° from the normal to the ab plane, with a harmonic mean of 73.9.", "The remaining notes are on the crystal's structure and ground state.", "The ground state's Fermi level lies about 0.6 eV below a gap of about 0.7 eV, with 4 holes between them for every 28 atoms."]}, "run_times": {"this_property": ["r²SCAN single point with band energies, 5 runs (28 atoms, 64 k-points): from 25 s (bands at 82 k-points) to 6.6 min (bands at 320 k-points) on 16 vCPUs, summing to 11 min.", "BoltzTraP2, band interpolation and Boltzmann transport, 3 runs (28 atoms, 8 bands): from 2 s (34 irreducible k-points) to 3 s (242 irreducible k-points) on 4 vCPUs (Intel Xeon), summing to 7 s.", "Together these used 2.9 vCPU-hours."]}}